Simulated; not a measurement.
{"formula": "NbWIr6", "space_group": "P4/mmm", "property": "relaxed structure and formation energy", "method": {"name": "r²SCAN", "program": "dft", "known_error": "On alloys and other crystals with few anions or none in our tests, it missed measured formation enthalpies by 0.05 eV per atom and volumes by 1.5% on average. Its competing phases and elements may have used any of our builds. Put on one zero, their energies agreed within 0.13 meV per atom in nine of ten, but about one magnetic run in fifty ended in another state."}, "notes": ["A learned potential took the relaxation's first steps, and DFT finished it. No distortion of lower symmetry was looked for, except any that an order of spins or orbitals brings, so the crystal may be unstable against one.", "The values with spin–orbit coupling rest on a further run, with no atom moved. All the others leave it out.", "The hull is built from a list of measured and predicted phases of these elements, in the same method. Most of those were relaxed by a learned potential and then loosely by DFT, which in a few left the potential's cell as it was.", "In our tests the cohesive energies of 22 transition metals missed by 0.4 eV per atom on average, and a compound carries its elements' errors in proportion.", "The states at the Fermi level are averaged over about 0.1 eV.", "A label such as Ir1 counts that element's sites, in the structure's order.", "The formation energy is relative to bcc Nb, bcc W and fcc Ir.", "Our list of phases has no other structure of this formula, so none was compared."], "structure": {"cell": {"a": 5.496, "c": 3.883}, "sites": [["Nb", "1a", 0, 0, 0], ["W", "1c", 0.5, 0.5, 0], ["Ir", "2f", 0, 0.5, 0], ["Ir", "4k", 0.2536, 0.2536, 0.5]], "relaxed_in": "r²SCAN", "before_relaxation": {"source": "a calculated one from the Alexandria database", "space_group": "P4/mmm", "cell": {"a": 5.537, "c": 3.907}, "sites": [["Nb", "1a", 0, 0, 0], ["W", "1c", 0.5, 0.5, 0], ["Ir", "2f", 0, 0.5, 0], ["Ir", "4k", 0.2533, 0.2533, 0.5]]}}, "values": {"formation_energy_eV_per_atom": -0.496, "energy_above_hull_meV_per_atom": 31, "cohesive_energy_eV_per_atom": 7.64, "band_gap_eV": 0.0, "states_at_fermi_level_per_eV_per_atom": 0.4, "unenhanced_sommerfeld_coefficient_mJ_per_K2_per_mol_of_atoms": 0.94, "density_g_per_cm3": 20.25, "volume_Å3_per_atom": 14.66, "magnetic_order": "none", "formation_energy_with_spin_orbit_eV_per_atom": -0.488, "band_gap_with_spin_orbit_eV": 0.0, "states_at_fermi_level_with_spin_orbit_per_eV_per_atom": 0.4, "dimensions_of_bonding": 3, "is_polar": false, "nearest_neighbours_Å": {"Ir–Ir": 2.71, "W–Ir": 2.73, "Nb–Ir": 2.75}, "neighbours": {"Nb": "12 Ir (4 at 2.75 and 8 at 2.77 Å) [cuboctahedron]", "W": "12 Ir (8 at 2.73 and 4 at 2.75 Å) [cuboctahedron]", "Ir1": "8 Ir at 2.75 Å, 2 Nb at 2.75 Å and 2 W at 2.75 Å [cuboctahedron]", "Ir2": "8 Ir (2 at 2.71, 4 at 2.75 and 2 at 2.79 Å), 2 W at 2.73 Å and 2 Nb at 2.77 Å [cuboctahedron]"}, "shortest_distances_of_other_pairs_Å": {"Nb–Nb": 3.88, "W–W": 3.88, "Nb–W": 3.89}, "lowest_mixture_of_other_formulas": [{"formula": "WIr3", "space_group": "P6_3/mmc", "share_of_atoms": 0.5, "formation_energy_eV_per_atom": -0.367, "structure_is_from": "the Materials Project"}, {"formula": "NbIr3", "space_group": "P6_3/mmc", "share_of_atoms": 0.5, "formation_energy_eV_per_atom": -0.687, "structure_is_by_analogy": true}], "energy_above_that_mixture_meV_per_atom": 31}, "notes_on_the_results": {"notes": ["The NbIr₃ in the mixture lies 9 meV per atom below a measured form, which is in space group Pm-3m (COD 1538111).", "No lower state came from starting with parallel spins."]}, "run_times": {"relaxation_and_ground_state": ["The learned potential PET-MAD, first guess at the structure, which DFT may not use (8 atoms): 13 s on 4 vCPUs (Intel Xeon).", "r²SCAN single point, 5 runs (8 atoms): from 6 s (300 k-points, light settings) to 12 s (784 k-points) on 4 vCPUs (AMD EPYC), summing to 49 s.", "r²SCAN relaxation (8 atoms, 300 k-points, 5 steps): 21 s on 4 vCPUs (Intel Xeon).", "r²SCAN single point with band energies (8 atoms, 350 k-points, bands at 194 k-points): 15 s on 4 vCPUs (AMD EPYC).", "r²SCAN single point with density of states (8 atoms, 250 k-points, 2,000-point k-mesh for the density of states): 21 s on 4 vCPUs (Intel Xeon).", "r²SCAN+SOC single point with density of states (8 atoms, 250 k-points, 2,000-point k-mesh for the density of states): 26 s on 16 vCPUs (AMD EPYC).", "Together these used 15 vCPU-minutes."]}}